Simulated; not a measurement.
{"what": "The least recoil energy that knocks Cl off a surface, as in sputtering and in the ion step of plasma atomic layer etching", "surface": "bare Ru(0001), then modified (added Cl: 4 in the cell, or 5.3 per nm²)", "kick": "It's given to the Cl atom, along the outward normal.", "series": "Other records change the material, its ending, the modifier, its coverage, the kicked atoms or the angle.", "method": "Born–Oppenheimer molecular dynamics in plane-wave PAW DFT, with r²SCAN in VASP, a cutoff of 400 eV and no dipole correction. It has a shifted 2×2 mesh, Gaussian smearing of 0.2 eV, whose free energy it follows, and the PAW files Cl and Ru.", "search": "The kicked atoms are given one common velocity, and the rest start still, at 0 K. Velocity Verlet moves them on VASP's forces, with no thermostat and a time step that keeps each move under about 0.1 Å. As bonds stretch, the electrons are solved again from spin-polarised starts, and a lower state is taken. A trial near the threshold then goes back to about where that state became the lower. The energy that it still gains is added to the outward motion of the kicked atoms and their ligands. A trial ends once the leading atom has turned back, or has come clear, with whatever it carries, by 2.5 Å more than the covalent radii's sum and at least 4 Å, or by 0.8 Å less once it's over the whole slab and pulled by under 0.2 eV/Å. One that does neither in 1.6 ps or 700 steps, or that nears the slab's next image, counts as not leaving. One that is clear counts as leaving if it has energy to spare. That is its kinetic energy along the normal, less the binding that remains and the numerical drift of the total energy, of which a hot molecule, or one with atoms that weren't kicked, is charged only its rise's share. The binding comes from the slab and the fragment calculated apart, each neutral and as it stands. Kicks are tried until one that takes it off and one that doesn't lie within 6%. That assumes that a stronger kick never does less, which can fail where the atom runs into others or can take them with it. Where that seemed likely, a weaker kick was tried too.", "limits": "This is one site and one direction, and counts only the first flight. What leaves is taken to be neutral, and the electrons stay in their lowest state that was found. Their total spin is free to change, which a real flight may be too quick for, and would then cost more. There are no vibrations, which would spread the threshold, and no spin–orbit coupling, which would lower it for a heavy open-shell atom. It isn't the ion energy at which sputtering begins, since an ion passes on only part of its energy, and that has to be turned outwards.", "check_against_measurements": "Three thresholds in r²SCAN were checked against electron-beam damage. A threshold's largest part is the energy to free an atom, which was checked by 24 elements' cohesive energies, without zero-point or spin–orbit terms. In r²SCAN those are a mean of 0.36 eV (6%) off, and the differences between elements 0.51 eV (25%), of which 94% have the right sign. The three thresholds meet the marks that were set beforehand, but those differences miss theirs, of 20%, so a comparison between elemental solids is rough. Its bonds to other elements weren't checked.", "slab": "Ru₆₀Cl₄, over 76 Å². The slab was cut from the bulk crystal, with 5 atomic layers. The lowest 2 are held at the bulk's places. The modified layer is the lowest, in r²SCAN+rVV10 in our DFT code, of those that learned potentials proposed after 11,055 trial structures. A plasma leaves a layer that is less ordered, and often thicker. Its lattice is r²SCAN+rVV10's, from our DFT code. Its free atoms were relaxed in r²SCAN in VASP, to a largest force of 0.02 eV/Å.", "threshold_in_r²SCAN": {"eV": 3.96, "between_eV": [3.882, 4.096], "found": "where the spare energy vanishes, by interpolation", "the_Cl_leaves_just_above_it_as": "Cl", "ratio_to_the_frozen_removal_energy": 1.01}, "the_kicked_atoms": {"about": "In r²SCAN, before the kick. Bonds are judged by distance, up to 1.25 times the covalent radii's sum, but none is counted between a compound's cations, and only one for an H on a non-metal. Bader's charges scatter by about 0.1 e between like atoms.", "kicked_mass_Da": 35.5, "depth_of_the_Cl_under_the_highest_atom_Å": 0.0, "bonds_to_the_rest_Å": {"Cl–Ru": [2.49, 2.49, 2.5]}, "Bader_charges_e": {"the_kicked_Cl": -0.46, "mean_of_the_atoms_that_hold_it": {"Ru": 0.11}}}, "frozen_removal_energy": {"about": "The energy to take the kicked atoms far away with every atom frozen, theirs and the slab's, as single points on the r²SCAN structure. The slab and the free atoms are each neutral, and each the lowest that a few starting spins led to. The other methods start from r²SCAN's electronic states, and only rVV10 has long-range dispersion. Nothing relaxes, so it's more than a desorption energy.", "eV": {"r²SCAN": 3.91, "r²SCAN+rVV10": 4.12, "PBEsol": 4.27, "RPBE": 3.39}, "the_methods": "agree that it costs energy", "spread_eV": 0.88, "spread_%_of_r²SCAN's": 22.4, "moments_in_r²SCAN_μB": {"free Cl": 1, "the slab that is left": 0.1}}, "trials_in_r²SCAN": [{"kick_eV": 3.882, "outcome": "Cl comes clear, but would fall back", "after_fs": 114, "steps_calculated": 35, "highest_rise_Å": 2.88, "kinetic_energy_along_the_normal_eV": 0.33, "binding_that_remains_eV": 0.5, "spare_eV": -0.08, "gained_by_changes_of_spin_state_eV": 0.01, "drift_of_the_total_energy_%_of_the_kick": -2.3}, {"kick_eV": 4.096, "outcome": "Cl leaves", "after_fs": 100, "steps_calculated": 33, "highest_rise_Å": 2.85, "kinetic_energy_along_the_normal_eV": 0.55, "binding_that_remains_eV": 0.51, "spare_eV": 0.13, "gained_by_changes_of_spin_state_eV": 0.01, "drift_of_the_total_energy_%_of_the_kick": -2.2}, {"kick_eV": 5.773, "outcome": "Cl leaves", "after_fs": 66, "steps_calculated": 32, "highest_rise_Å": 2.84, "kinetic_energy_along_the_normal_eV": 2.23, "binding_that_remains_eV": 0.51, "spare_eV": 1.82, "gained_by_changes_of_spin_state_eV": 0.01, "drift_of_the_total_energy_%_of_the_kick": -1.8}], "the_slowest_flight_that_left": {"about": "In r²SCAN, after the kick of 4.096 eV. The rise, the kinetic energy and the pull are along the normal, for the centre of mass of the kicked atoms with any ligands that hung on them, less any that have broken away. Their moment is that within the PAW spheres, which hold only part of it.", "columns": ["fs", "rise_Å", "kinetic_energy_eV", "the_cell's_potential_energy_eV", "pull_back_eV_per_Å", "moment_μB"], "rows": [[12.92, 0.59, 3.31, 0.77, 2.03, 0.0], [24.19, 1.03, 2.43, 1.63, 1.9, 0.0], [40.5, 1.56, 1.55, 2.47, 1.41, 0.0], [57.36, 2.0, 1.03, 2.97, 0.91, 0.0], [82.33, 2.53, 0.68, 3.32, 0.51, 0.32]], "hardest_pull_eV_per_Å": 2.06, "at_a_rise_of_Å": 0.68, "as_Cl_comes_clear": {"angle_from_the_normal_deg": 0, "kinetic_energy_of_its_sideways_motion_eV": 0.0, "kinetic_energy_of_the_slab_eV": 0.02, "largest_move_of_an_atom_of_the_slab_Å": 0.07}}, "least_energy_of_a_particle_that_could_give_the_kick": {"about": "By the kinematics of one elastic head-on collision, from the r²SCAN threshold. They hold only for one direct hit from behind the atom, as by an electron that has crossed a thin foil, and aren't thresholds for a plasma's ions.", "an_ion_eV": {"He": 10.9, "Ne": 4.28, "Ar": 3.97, "Kr": 4.74, "Xe": 5.91}, "an_electron_keV": 60.4}, "tests_of_the_method": {"The frozen removal energy in r²SCAN on a shifted 4×4 mesh": {"eV": 3.91, "difference_eV": 0.0, "difference_%": 0.1}, "The frozen removal energy in r²SCAN with harder or semicore PAW files at 600 eV": {"eV": 3.99, "difference_eV": 0.08, "difference_%": 2.0}}, "structure": {"about": "In Å, with atoms counted from 0.", "cell": [[9.343, 0.0, 0.0], [-4.671, 8.091, 0.0], [0.0, 0.0, 24.4]], "symbols": ["Ru", "Ru", "Ru", "Ru", "Ru", "Ru", "Ru", "Ru", "Ru", "Ru", "Ru", "Ru", "Ru", "Ru", "Ru", "Ru", "Ru", "Ru", "Ru", "Ru", "Ru", "Ru", "Ru", "Ru", "Ru", "Ru", "Ru", "Ru", "Ru", "Ru", "Ru", "Ru", "Ru", "Ru", "Ru", "Ru", "Ru", "Ru", "Ru", "Ru", "Ru", "Ru", "Cl", "Cl", "Ru", "Ru", "Ru", "Ru", "Ru", "Ru", "Ru", "Ru", "Ru", "Ru", "Ru", "Ru", "Ru", "Ru", "Ru", "Ru", "Ru", "Ru", "Cl", "Cl"], "positions": [[-1.557, 5.394, 2.0], [3.114, 0.0, 2.0], [0.779, 1.348, 2.0], [0.779, 4.045, 2.0], [0.779, 6.742, 2.0], [3.114, 2.697, 2.0], [3.114, 5.394, 2.0], [7.786, 0.0, 2.0], [5.45, 1.348, 2.0], [5.45, 4.045, 2.0], [-3.893, 6.742, 2.0], [-1.557, 2.697, 2.0], [-0.779, 4.045, 4.126], [-0.779, 6.742, 4.126], [1.557, 0.0, 4.126], [1.557, 2.697, 4.126], [1.557, 5.394, 4.126], [3.893, 1.348, 4.126], [3.893, 4.045, 4.126], [3.893, 6.742, 4.126], [6.228, 0.0, 4.126], [6.228, 2.697, 4.126], [-3.114, 5.394, 4.126], [-0.779, 1.348, 4.126], [-1.559, 5.389, 6.263], [3.112, -0.003, 6.261], [0.776, 6.738, 6.263], [3.112, 5.389, 6.263], [7.784, -0.003, 6.261], [-3.895, 6.738, 6.263], [-0.781, 4.044, 8.423], [-0.779, 6.74, 8.423], [1.554, 5.389, 8.422], [3.891, 4.044, 8.423], [3.892, 6.74, 8.423], [-3.118, 5.389, 8.422], [-1.566, 5.407, 10.466], [3.104, -0.017, 10.463], [0.793, 6.741, 10.466], [3.105, 5.407, 10.466], [7.776, -0.017, 10.464], [-3.878, 6.741, 10.466], [7.003, -1.355, 12.427], [-2.34, 6.736, 12.427], [0.776, 1.344, 6.263], [5.448, -4.049, 6.261], [3.112, 2.693, 6.263], [5.448, 1.344, 6.263], [10.119, -4.049, 6.261], [-1.56, 2.693, 6.263], [1.555, -0.001, 8.423], [1.556, 2.695, 8.423], [3.89, 1.343, 8.422], [6.226, -0.001, 8.423], [6.228, 2.695, 8.423], [-0.782, 1.343, 8.422], [0.77, 1.361, 10.466], [5.44, -4.062, 10.463], [3.129, 2.696, 10.466], [5.441, 1.361, 10.466], [10.111, -4.062, 10.464], [-1.542, 2.696, 10.466], [9.339, -5.401, 12.427], [-0.004, 2.69, 12.427]], "held_atoms": [0, 1, 2, 3, 4, 5, 6, 7, 8, 9, 10, 11, 12, 13, 14, 15, 16, 17, 18, 19, 20, 21, 22, 23], "kicked_atoms": [42], "direction_of_the_kick": [0, 0, 1], "moves_of_over_0.2_Å_by_the_end_of_the_trial_at_4.096_eV": {"Cl 42": [0.0, 0.0, 2.85]}}, "run_times": ["r²SCAN relaxation in VASP (64 atoms): 1,846 s on 32 vCPUs (AMD EPYC).", "single point in VASP (r²SCAN), 9 runs (63 to 64 atoms): 166 to 1,494 s each on 32 vCPUs (AMD EPYC, Intel Xeon).", "single points of a free atom or molecule in VASP, in several spin states (r²SCAN), 2 runs (1 atoms): 31 to 45 s each on 16 vCPUs (AMD EPYC).", "a leg of a r²SCAN trajectory in VASP, 6 runs (64 atoms): 2,525 to 6,507 s each on 32 vCPUs (AMD EPYC, Intel Xeon).", "single points in VASP (r²SCAN, r²SCAN+rVV10, PBEsol, RPBE), 2 runs (63 to 64 atoms): 354 to 355 s each on 32 vCPUs (AMD EPYC).", "single points of a free atom or molecule in VASP, in several spin states (r²SCAN, r²SCAN+rVV10, PBEsol, RPBE) (1 atoms): 41 s on 16 vCPUs (AMD EPYC).", "r²SCAN single point in VASP, with Bader's charges by critic2 (64 atoms): 211 s on 32 vCPUs (Intel Xeon)."]}